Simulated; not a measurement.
{"formula": "CuScSnSe3", "space_group": "C2/m", "property": "Bader charges", "method": {"name": "r²SCAN, with Bader's analysis of the density", "program": "our DFT code", "known_error": "In our tests on over 100 crystals, our DFT code's and VASP's mean charges of an element differed by 0.01 e in the median, and by about 0.3 e at most, in perchlorates, where our DFT code's match a calculation with all the electrons."}, "notes": ["Sites are numbered by element in the order of the structure's list, and are given only where an element's atoms differ by 0.05 e or more.", "A Bader charge is not an oxidation state: in a salt it's usually smaller, and in an alloy it also counts how the atoms share the space.", "Our own script averages the atoms' charges, and gives any maximum of the density on a bond between two like atoms of a non-metal or metalloid to those atoms.", "The values leave out spin–orbit coupling.", "The remaining notes are on the crystal's structure and ground state.", "r²SCAN puts Cu's and Ag's filled d levels too high, so such a compound's gap is typically 0.6 to 1.1 eV too narrow, and can close."], "structure": {"cell": {"a": 17.602, "b": 3.902, "c": 8.047, "beta": 102.5}, "sites": [["Cu", "4i", 0.0387, 0, 0.7034], ["Sc", "4i", 0.3375, 0, 0.4172], ["Sn", "4i", 0.3722, 0, 0.9288], ["Se", "2a", 0, 0, 0], ["Se", "2d", 0, 0.5, 0.5], ["Se", "4i", 0.1772, 0, 0.3571], ["Se", "4i", 0.1767, 0, 0.8172]], "relaxed_in": "r²SCAN", "starting_structure": "a calculated one from the Open Quantum Materials Database"}, "values": {"mean_charges_e": {"Cu": 0.39, "Sc": 1.77, "Sn": 1.03, "Se": -1.06}, "charges_of_unlike_sites_e": {"Se1": -0.91, "Se2": -1.06, "Se3": -1.16, "Se4": -1.05}, "mean_basin_volumes_Å3": {"Cu": 15.1, "Sc": 10.9, "Sn": 22.4, "Se": 28.8}}, "ground_state": {"method": "r²SCAN", "program": "our DFT code", "energy_above_hull_meV_per_atom": 99, "magnetic_order": "none"}, "run_times": {"this_property": ["Our DFT code, r²SCAN single point with Bader charges (12 atoms, 160 k-points): 63 s on 4 vCPUs (Intel Xeon)."]}}